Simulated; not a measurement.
{"formula": "NbAg2Zn3", "space_group": "P4/mmm", "property": "relaxed structure and formation energy", "method": {"name": "r²SCAN", "program": "dft", "known_error": "On alloys and other crystals with few anions or none in our tests, it missed measured formation enthalpies by 0.05 eV per atom and volumes by 1.5% on average. Its competing phases and elements may have used any of our builds. Put on one zero, their energies agreed within 0.13 meV per atom in nine of ten, but about one magnetic run in fifty ended in another state."}, "notes": ["A learned potential took the relaxation's first steps, and DFT finished it. No distortion of lower symmetry was looked for, except any that an order of spins or orbitals brings, so the crystal may be unstable against one.", "The hull is built from a list of measured and predicted phases of these elements, in the same method. Most of those were relaxed by a learned potential and then loosely by DFT, which in a few left the potential's cell as it was.", "In our tests the cohesive energies of 22 transition metals missed by 0.4 eV per atom on average, and a compound carries its elements' errors in proportion.", "The states at the Fermi level are averaged over about 0.1 eV.", "A label such as Zn1 counts that element's sites, in the structure's order.", "The formation energy is relative to bcc Nb, fcc Ag and hcp Zn.", "Our list of phases has no other structure of this formula, so none was compared."], "structure": {"cell": {"a": 2.841, "c": 11.664}, "sites": [["Nb", "1a", 0, 0, 0], ["Ag", "2g", 0, 0, 0.3359], ["Zn", "1d", 0.5, 0.5, 0.5], ["Zn", "2h", 0.5, 0.5, 0.1706]], "relaxed_in": "r²SCAN", "before_relaxation": {"source": "a calculated one from the Alexandria database", "space_group": "P4/mmm", "cell": {"a": 2.881, "c": 11.715}, "sites": [["Nb", "1a", 0, 0, 0], ["Ag", "2g", 0, 0, 0.3354], ["Zn", "1d", 0.5, 0.5, 0.5], ["Zn", "2h", 0.5, 0.5, 0.1696]]}}, "values": {"formation_energy_eV_per_atom": -0.064, "energy_above_hull_meV_per_atom": 71, "cohesive_energy_eV_per_atom": 2.83, "band_gap_eV": 0.0, "states_at_fermi_level_per_eV_per_atom": 0.38, "unenhanced_sommerfeld_coefficient_mJ_per_K2_per_mol_of_atoms": 0.89, "density_g_per_cm3": 8.91, "volume_Å3_per_atom": 15.69, "magnetic_order": "none", "dimensions_of_bonding": 3, "is_polar": false, "nearest_neighbours_Å": {"Ag–Zn": 2.77, "Nb–Zn": 2.83}, "neighbours": {"Nb": "8 Zn at 2.83 Å and 4 Nb at 2.84 Å [cuboctahedron]", "Ag": "8 Zn (4 at 2.77 and 4 at 2.78 Å) and 4 Ag at 2.84 Å [cuboctahedron]", "Zn1": "8 Ag at 2.77 Å and 4 Zn at 2.84 Å [cuboctahedron]", "Zn2": "4 Ag at 2.78 Å, 4 Nb at 2.83 Å and 4 Zn at 2.84 Å [cuboctahedron]"}, "shortest_distances_of_other_pairs_Å": {"Nb–Ag": 3.92}, "lowest_mixture_of_other_formulas": [{"formula": "NbZn3", "space_group": "Pm-3m", "share_of_atoms": 0.667, "formation_energy_eV_per_atom": -0.203, "structure_is_from": "the Materials Project"}, {"formula": "Ag", "share_of_atoms": 0.333}], "energy_above_that_mixture_meV_per_atom": 71}, "notes_on_the_results": {"notes": ["No lower state came from starting with parallel or opposed spins."]}, "run_times": {"relaxation_and_ground_state": ["The learned potential PET-MAD, first guess at the structure, which DFT may not use (6 atoms): 13 s on 4 vCPUs (AMD EPYC).", "r²SCAN single point, 12 runs: from 7 s (6 atoms, 432 k-points, light settings) to 30 s (12 atoms, 200 k-points, spin-polarised, light settings) on 4 vCPUs (AMD EPYC), summing to 2.8 min.", "r²SCAN relaxation (6 atoms, 392 k-points, 7 steps): 20 s on 4 vCPUs (AMD EPYC).", "r²SCAN single point with band energies (6 atoms, 484 k-points, bands at 207 k-points): 19 s on 4 vCPUs (AMD EPYC).", "Together these used 15 vCPU-minutes."]}}